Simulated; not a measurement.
{"formula": "ZnSb", "space_group": "Pbca", "property": "relaxed structure and ground state", "method": {"name": "r²SCAN", "program": "dft", "spin_orbit_shift_from": {"band gap": "r²SCAN+SOC", "formation energy": "r²SCAN+SOC"}, "in_general": "The crystal is relaxed with density functional theory in a plane-wave PAW code, using r²SCAN, a meta-GGA functional, with spin. DFT starts from a learned potential's guess (PET-MAD or PET-OMat) where that lies near the starting structure, and from the starting structure too where the guess goes far. A few collinear magnetic orders are tried wherever a moment survives, and the relaxation keeps the starting symmetry unless such an order lowers it. All this is at 0 K, for perfectly ordered crystals, without zero-point energy, spin–orbit coupling, a Hubbard U or long-range dispersion forces."}, "values": {"volume_Å3_per_atom": 24.45, "density_g_per_cm3": 6.35, "formation_energy_eV_per_atom": -0.072, "cohesive_energy_eV_per_atom": 2.08, "band_gap_eV": 0.36, "least_direct_gap_eV": 0.66, "formation_energy_with_spin_orbit_eV_per_atom": -0.07, "band_gap_with_spin_orbit_eV": 0.34, "magnetic_order": "none"}, "structure": {"cell": {"a": 6.22, "b": 7.729, "c": 8.138}, "sites": [["Zn", "8c", 0.0366, 0.1041, 0.1269], ["Sb", "8c", 0.1416, 0.5832, 0.8914]], "relaxed_in": "r²SCAN", "starting_structure": "a measured one from the Crystallography Open Database", "before_relaxation": {"space_group": "Pbca", "cell": {"a": 6.218, "b": 7.741, "c": 8.115}, "sites": [["Zn", "8c", 0.0461, 0.1115, 0.1327], ["Sb", "8c", 0.142, 0.5841, 0.8917]]}}, "measured": ["Measured at an unlisted temperature: a = 6.218 Å, b = 7.741 Å and c = 8.115 Å (Wyckoff, Crystal Structures, volume 1, 1963; COD 9008882). The relaxed volume is 0.2% larger. In the measured cell, the relaxed fractional coordinates put every atom within 0.10 Å of its measured place. One Zn atom's nearest Zn in the measured crystal lies at 2.82 Å, and in the relaxed one those two lie 2.66 Å apart. Either the calculation or the measurement may be at fault, since published coordinates are often much less sure than the cell."], "notes_on_the_results": {"notes": ["Relaxed ZnSb: space group Pbca, 16 atoms in the primitive cell, 24.45 Å³ per atom, 6.35 g/cm³", "Neighbours: Zn has 1 Zn at 2.66 Å and 4 Sb at 2.66 to 2.86 Å. Sb has 4 Zn at 2.66 to 2.86 Å and 1 Sb at 2.81 Å.", "Formation energy: −0.072 eV per atom, from hcp Zn (space group P6_3/mmc) and rhombohedral Sb (space group R-3m).", "Magnetism: no moments survive from a start with parallel spins.", "Band gap (r²SCAN): 0.36 eV, indirect, from a point near k = (0.43, 0, 0) to a point near k = (0.27, 0.24, 0.12). At their nearest, the two edges' k-points lie 0.27 Å⁻¹ apart. The least direct gap is 0.66 eV, at a point near k = (0.47, 0, 0). Here k is in the reciprocal axes of the conventional cell.", "Band gap in r²SCAN, with spin–orbit coupling: 0.34 eV, against 0.36 eV without it. With it the least direct gap is 0.64 eV.", "In r²SCAN the coupling raises the formation energy by 0.002 eV per atom, to −0.070."]}, "run_times": {"this_calculation": ["r²SCAN single point, 4 runs (16 atoms): from 9 s (36 k-points) to 37 s (24 k-points, spin-polarised) on 4 vCPUs (AMD EPYC), summing to 86 s.", "r²SCAN relaxation (16 atoms, 48 k-points, 6 steps): 34 s on 16 vCPUs (AMD EPYC).", "r²SCAN single point with band energies, 3 runs (16 atoms, 72 k-points): from 10 s (bands at 37 k-points) to 50 s (bands at 95 k-points) on 16 vCPUs, summing to 76 s.", "r²SCAN single point with band energies, 2 runs (16 atoms, 72 k-points, bands at 7 k-points): 18 to 34 s each on 4 vCPUs.", "r²SCAN+SOC single point with band energies (16 atoms, 36 k-points, bands at 17 k-points): 87 s on 16 vCPUs (AMD EPYC).", "Together these used 62 vCPU-minutes."]}}